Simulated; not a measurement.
{"step": "Si(CH3)2(OCH(CH2N(CH3)2)(CH3))* → Si(CH3)(OCH(CH2N(CH3)2)(CH3))* + CH3*", "face": "Ni(111)", "about": "Part of a network of reactions for the thermal atomic layer deposition of Ni on itself. The slab was cut from the crystal at rev-vdW-DF2's lattice (a = 3.497 Å), and is 6.1 Å thick, with its lowest 50% of atoms held. It's a magnet in rev-vdW-DF2, with up to 0.7 μB on an atom, and the learned potentials that proposed its structures take no spin. In rev-vdW-DF2's tests of this slab with Cl, CO and an adatom, a finer k-mesh than the energies' moved an energy of adsorption by up to 0.01 eV (0.8%), a wider cell (where the site was the same) by 0.007 eV (0.4%), and more held layers by 0.01 eV (0.6%), where the percentages are of those energies' mean size. r²SCAN+rVV10 makes the clean slab a stronger magnet than rev-vdW-DF2 does (0.81 μB an atom against 0.65), and can stand apart on it: counted from CH₄ and H₂, it puts a C atom 0.48 eV higher, against at most 0.13 on the pure metals without spin.", "method": "Plane-wave PAW DFT in our DFT code. rev-vdW-DF2 made the structures and vibrations, from starts that learned potentials proposed, and r²SCAN+rVV10, optB88-vdW and RPBE are single points on those structures. optB88-vdW is close kin to rev-vdW-DF2, so their agreement shows little, and RPBE has no dispersion, so it binds large fragments too weakly. A star marks what is adsorbed. Each fragment is alone in its cell on a clean face, where a film that grows is crowded and rough. Energies are electronic, with no zero-point energy unless they say so. The slab is Ni100, with its lowest 50 atoms held, in a cell of 1.32 nm² by 25 Å, with a dipole correction. Its k-mesh is 2×2 shifted for structures and 2×2 shifted for energies, which are extrapolated from a Gaussian smearing of 0.2 eV. Each energy had a search for lower electronic states. rev-vdW-DF2's also tested for a magnet, and the other methods have spin only where it found one. Wavenumbers are with the slab held still, so by the reduced mass the stretch of a bond to one of its atoms is too low, by up to about half where that atom is much the lighter. Reactants and products are each at their lowest found, and apart, from runs that aren't among those timed here. Atoms count as bonded within 1.22 times the sum of their covalent radii plus 0.1 Å, and hollows of different stacking aren't told apart.", "search": "The learned potential PET-MAD began 18 scans and 40 guesses with the bonds half made, and refined the lowest, which it also tried at 24 other places. Another learned potential climbed from 32 copies of the lowest tops. DFT tried 2 of the lowest paths, and a lower one may exist. Moves between sites and conformers are taken to be faster than the step. One calculator jumped between all these structures, which is the likely cause of any warning on its trajectory's energy.", "known_errors": ["Against 15 barriers of small molecules on Ru, Rh, Ir and NiAl, derived from measurements (three are those of functionals that match molecular beams, one of them RPBE), the mean absolute error was 0.41 eV (46% of the mean size) in rev-vdW-DF2, 0.50 (55%) in r²SCAN+rVV10, 0.35 (39%) in optB88-vdW and 0.16 (18%) in RPBE. On average rev-vdW-DF2 put the 7 from the gas 0.56 eV (77%) too low, the 5 splittings on the surface 0.29 eV (31%) too low and the 3 recombinations 0.28 eV (22%) too high. In rev-vdW-DF2, 29 differences between them of over 0.2 eV (0.87 on average) were 58% off, and 86% had the right sign. So rev-vdW-DF2 missed our pass mark (0.2 eV and 25%, with differences under 50% off and 85% right in sign). RPBE met it. Trends between faces are barely tested. No measured case had a halogen, a precursor or a large ligand, or was on Mo or a silicide.", "A random 162 steps were searched again on PET-MAD alone, about three times as hard and from another seed. In rev-vdW-DF2 its top was over 0.1 eV lower (about 14% of a typical barrier) in 24, and that much higher in 11. Only 10 of the lower ones were converged saddles that lead to the products, and those were at most 0.5 eV lower.", "As a test of the program alone, VASP made r²SCAN+rVV10 single points on the same structures for 1099 steps of smaller fragments without spin. Its barriers differed from our DFT code's by a mean 0.004 eV (0.6% of their mean size), and by at most 0.03."], "outcome": "The top is a saddle that was converged on DFT's forces, with a negative curvature along its mode. DFT relaxations from its two sides gave the structures before and after it. Those could stop at 0.05 eV/Å, so either may be a shelf and no true minimum.", "top_above_the_reactants_eV": {"rev-vdW-DF2": 0.53, "r²SCAN+rVV10": 0.53, "optB88-vdW": 0.63, "RPBE": 0.7, "range": "0.17 eV, 28% of their mean size (0.10 eV without RPBE)"}, "reaction_energy_eV": {"rev-vdW-DF2": -0.12, "r²SCAN+rVV10": 0.02, "optB88-vdW": 0.02, "RPBE": 0.02, "range": "0.14 eV, of values near zero (0.14 eV without RPBE)", "signs": "too near zero to tell"}, "rates": {"about": "By transition-state theory, at kT/h over the highest in free energy of the top and the two sides, with no tunnelling, diffusion or count of equivalent paths. Where two fragments meet, a constant is per site, and is to be multiplied by both coverages. The adsorbate's atoms vibrate harmonically on a rigid slab, with imaginary modes and those under 50 cm⁻¹ raised to that, which understates the entropy of what is loosely bound.", "°C": [200, 300, 400], "forward": {"rev-vdW-DF2_zero_point_change_to_the_top_eV": -0.05, "rev-vdW-DF2_prefactor_over_the_top_at_300_°C_per_s": "2.1e+12", "log10_rate_constant_per_s": {"rev-vdW-DF2": [7.2, 8.1, 8.7], "r²SCAN+rVV10": [7.1, 8.1, 8.7], "optB88-vdW": [6.1, 7.2, 8.0], "RPBE": [5.3, 6.6, 7.5], "range": [1.9, 1.5, 1.2], "range_without_RPBE": [1.1, 0.9, 0.7]}}, "backward": {"rev-vdW-DF2_zero_point_change_to_the_top_eV": 0.05, "rev-vdW-DF2_prefactor_over_the_top_at_300_°C_per_s": "3.2e+12", "log10_rate_constant_per_s": {"rev-vdW-DF2": [5.0, 6.4, 7.3], "r²SCAN+rVV10": [6.5, 7.6, 8.3], "optB88-vdW": [5.5, 6.7, 7.6], "RPBE": [4.7, 6.0, 7.0], "range": [1.8, 1.6, 1.3], "range_without_RPBE": [1.5, 1.2, 1.0]}}}, "in_rev-vdW-DF2": {"apart": {"Si(CH3)2(OCH(CH2N(CH3)2)(CH3))*": "N to 1 Ni; O to 1 Ni; Si to 1 Ni", "CH3*": "C to 3 Ni", "Si(CH3)(OCH(CH2N(CH3)2)(CH3))*": "Si to 3 Ni; N to 1 Ni"}, "along_the_path": {"before": {"eV_against_the_top_on_the_structures_mesh": -0.53, "parting_Si20–C25_Å": 1.89, "bonded": "N to 1 Ni; O to 1 Ni; Si to 1 Ni"}, "top": {"eV_against_the_top_on_the_structures_mesh": 0.0, "parting_Si20–C25_Å": 2.33, "bonded": "N to 1 Ni; O to 1 Ni; Si to 3 Ni; C to 1 Ni"}, "after": {"eV_against_the_top_on_the_structures_mesh": -0.15, "parting_Si20–C25_Å": 2.87, "bonded": "N to 1 Ni; O to 1 Ni; Si to 3 Ni; C to 2 Ni; H to 1 Ni"}}, "at_the_top": {"bonds_to_the_slab_Å": {"N10–Ni(s)": [2.19], "O19–Ni(s)": [2.12], "Si20–Ni(s)": [2.18, 2.2, 2.64], "C25–Ni(s)": [2.06]}, "own_bonds_Å": {"C1–C5": 1.52, "C5–C7": 1.52, "C7–N10": 1.49, "N10–C11": 1.48, "N10–C15": 1.48, "C5–O19": 1.43, "O19–Si20": 1.71, "Si20–C21": 1.88, "Si20–C25": 2.33}, "bader_charge_e": 0.28, "bader_charges_e": {"C1": 0.01, "C5": 0.5, "C7": 0.28, "N10": -0.91, "C11": 0.29, "C15": 0.28, "O19": -1.33, "Si20": 1.98, "C21": -0.71, "C25": -0.36}, "work_function_eV": {"clean": 5.34, "with_it": 3.78}, "d_band_centre_of_the_bonded_atoms_when_clean_eV": -1.46, "moment_of_the_cell_μB": {"clean": 64.57, "with_it": 63.08}, "largest_move_of_a_slab_atom_Å": 0.26, "wavenumbers_cm-1": "150i 70 75 87 114 133 141 155 169 181 194 202 207 219 237 245 258 291 306 334 354 373 384 431 448 477 526 623 632 688 698 760 766 808 878 896 934 980 1002 1037 1068 1076 1120 1146 1164 1200 1212 1223 1265 1293 1328 1348 1354 1363 1375 1385 1394 1398 1404 1406 1414 1423 1434 1436 1440 1442 2699 2853 2861 2875 2880 2884 2903 2925 2934 2939 2981 2985 2986 2996 3014 3021 3036 3049", "structure_Å": "C1 0.00 0.00 3.63; H2 0.45 -0.56 4.47; H3 -0.06 -0.66 2.75; H4 -1.02 0.28 3.92; C5 0.84 1.23 3.30; H6 0.83 1.93 4.15; C7 2.28 0.79 3.03; H8 2.28 -0.09 2.35; H9 2.68 0.45 4.00; N10 3.22 1.79 2.44; C11 3.04 3.13 3.04; H12 3.10 3.08 4.14; H13 2.07 3.55 2.74; H14 3.83 3.79 2.66; C15 4.58 1.32 2.80; H16 5.33 1.99 2.34; H17 4.74 0.30 2.43; H18 4.71 1.34 3.90; O19 0.32 1.94 2.17; Si20 -1.17 2.70 1.82; C21 -2.22 2.77 3.38; H22 -2.77 1.83 3.49; H23 -2.96 3.58 3.27; H24 -1.63 2.95 4.30; C25 -0.41 4.88 2.11; H26 -1.30 5.41 2.47; H27 0.03 4.33 2.96; H28 0.38 5.66 1.94; Ni(s) 3.09 1.86 0.26; Ni(s) 0.60 1.83 0.07; Ni(s) -1.94 1.84 -0.03; Ni(s) -0.65 4.11 0.21"}}, "notes": ["Whatever has over nine atoms other than H is in a wider cell than the rest. Each energy is taken against its own cell's clean slab."], "run_times": ["a search for a fragment's poses with the learned potential PET-MAD (128 atoms): 959 s on 16 vCPUs (AMD EPYC).", "a search for a step's saddles with the learned potential PET-MAD (128 atoms): 2,330 s on 16 vCPUs (AMD EPYC).", "rev-vdW-DF2 search for a saddle and its ends in our DFT code, with the learned potential PET-MAD choosing the steps (128 atoms): 4,642 s on 16 vCPUs (Intel Xeon).", "rev-vdW-DF2 relaxation of a slab in our DFT code (100 atoms): 535 s on 16 vCPUs (Intel Xeon).", "rev-vdW-DF2 single point on a slab in our DFT code, with a search for lower electronic states, 3 runs (100 to 128 atoms): 303 to 577 s each on 16 vCPUs (AMD EPYC, Intel Xeon).", "r²SCAN+rVV10 single point on a slab in our DFT code, with a search for lower electronic states, 2 runs (100 to 128 atoms): 732 to 858 s each on 16 vCPUs (Intel Xeon).", "optB88-vdW single point on a slab in our DFT code, with a search for lower electronic states, 2 runs (100 to 128 atoms): 268 to 526 s each on 16 vCPUs (AMD EPYC, Intel Xeon).", "RPBE single point on a slab in our DFT code, with a search for lower electronic states, 2 runs (100 to 128 atoms): 328 to 389 s each on 16 vCPUs (AMD EPYC, Intel Xeon).", "searches for saddles and their ends with a learned potential, and not DFT (128 atoms): 24 s on one shared H100.", "rev-vdW-DF2 force constants of an adsorbate by finite differences in our DFT code, 5 runs (128 atoms): 1,497 to 5,226 s each on 16 vCPUs (AMD EPYC, Intel Xeon)."]}